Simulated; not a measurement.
{"formula": "SrGaNbO5", "space_group": "C2/c", "property": "Seebeck coefficient against doping and temperature", "of": {"carriers": "electrons"}, "method": {"name": "Boltzmann equation at a constant relaxation time, on r²SCAN's bands with spin–orbit coupling", "program": "The DFT code and BoltzTraP2 26.3.1", "known_error": "In our only tests with gaps over 1 eV in r²SCAN, on three oxides and TiCoSb, whose gaps reach 2.2 eV, it fell short of all 14 measured coefficients, typically by a third."}, "notes": ["BoltzTraP2 interpolated the bands from 197 k-points that symmetry leaves distinct, and misses further points near the edges by about 1 meV.", "Each mass is that of one parabolic band with as many electrons and the same conductivity or Seebeck coefficient.", "The values without an axis are for grains of all orientations side by side. In so low a symmetry the axes are the conductivity's principal ones, which are found anew at each doping and temperature.", "While one sign of carrier conducts, the coefficient depends on how the relaxation time changes with energy, and not on its length. The second set of values has scattering in proportion to the density of states, which in doped crystals missed measurements by more, nearly always falling short, and sometimes had the wrong sign.", "Doping only moves the Fermi level in the static crystal's bands, which is crude at 10²¹ per cm³. Phonon drag and polarons are left out, and whether the crystal can be so doped or so heated isn't calculated.", "The remaining notes are on the crystal's structure and ground state.", "In a wide-gap oxide of Ti, V, Nb, Ta, Mo or W, the gap in r²SCAN is typically 0 to 15% below the measured edge of absorption, by our tests."], "structure": {"cell": {"a": 6.91, "b": 9.245, "c": 7.484, "beta": 113.98}, "sites": [["Sr", "4e", 0, 0.3299, 0.25], ["Ga", "4e", 0, 0.6865, 0.25], ["Nb", "4a", 0, 0, 0], ["O", "4e", 0, 0.0617, 0.25], ["O", "8f", 0.0965, 0.2013, 0.6], ["O", "8f", 0.2003, 0.4401, 0.913]], "relaxed_in": "r²SCAN", "starting_structure": "a calculated one from the Alexandria database"}, "values": {"net_doping_per_cm3": [1e+18, 1e+19, 1e+20, 1e+21], "seebeck_coefficient_microvolt_per_K": {"300 K": [-527, -332, -164, -85], "600 K": [-677, -480, -294, -151], "900 K": [-760, -562, -368, -193]}, "seebeck_coefficient_with_scattering_by_density_of_states_microvolt_per_K": {"300 K": [-448, -254, -84, -19], "600 K": [-560, -362, -175, -55], "900 K": [-641, -443, -251, -103]}, "seebeck_coefficient_by_axis_microvolt_per_K": {"best conducting": {"300 K": [-540, -345, -180, -97], "600 K": [-702, -504, -317, -166], "900 K": [-780, -582, -386, -206]}, "second": {"300 K": [-508, -309, -142, -49], "600 K": [-624, -427, -238, -81], "900 K": [-688, -490, -295, -117]}, "third": {"300 K": [-505, -313, -133, -29], "600 K": [-610, -412, -222, -75], "900 K": [-678, -480, -286, -116]}}, "conductivity_over_relaxation_time_1e18_per_ohm_m_s": {"300 K": [0.024, 0.24, 2.2, 17], "600 K": [0.019, 0.19, 1.9, 16], "900 K": [0.016, 0.16, 1.6, 15]}, "conductivity_over_relaxation_time_by_axis_1e18_per_ohm_m_s": {"best conducting": {"300 K": [0.044, 0.44, 4.3, 40], "600 K": [0.041, 0.41, 4.1, 39], "900 K": [0.039, 0.39, 3.9, 38]}, "second": {"300 K": [0.014, 0.14, 1.2, 6.2], "600 K": [0.0087, 0.086, 0.79, 4.7], "900 K": [0.0054, 0.054, 0.52, 3.5]}, "third": {"300 K": [0.014, 0.14, 1.2, 4.3], "600 K": [0.008, 0.079, 0.71, 3.6], "900 K": [0.0047, 0.047, 0.44, 2.8]}}, "fermi_level_above_the_conduction_band_bottom_eV": {"300 K": [-0.09, -0.03, 0.05, 0.18], "600 K": [-0.26, -0.14, -0.01, 0.15], "900 K": [-0.46, -0.28, -0.1, 0.11]}, "conductivity_mass_in_electron_masses": {"300 K": [1.2, 1.2, 1.3, 1.7], "600 K": [1.5, 1.5, 1.5, 1.8], "900 K": [1.7, 1.7, 1.8, 1.9]}, "seebeck_mass_in_electron_masses": {"300 K": [1.3, 1.3, 1.5, 3.0], "600 K": [2.1, 2.1, 2.2, 3.1], "900 K": [2.6, 2.6, 2.7, 3.0]}, "highest_power_factor_over_relaxation_time_1e10_W_per_m_K2_s": {"300 K": 12, "600 K": 36, "900 K": 54}, "doping_at_that_power_factor_per_cm3": {"300 K": 1e+21, "600 K": 1e+21, "900 K": 1e+21}, "seebeck_coefficient_at_that_power_factor_microvolt_per_K": {"300 K": -85, "600 K": -151, "900 K": -193}, "with_a_coefficient_of_at_least_100_microvolt_per_K": {"highest_power_factor_over_relaxation_time_1e10_W_per_m_K2_s": {"300 K": 11}, "doping_at_that_power_factor_per_cm3": {"300 K": 6e+20}, "seebeck_coefficient_at_that_power_factor_microvolt_per_K": {"300 K": -100}}, "gap_of_these_bands_eV": 3.52}, "ground_state": {"method": "r²SCAN", "program": "dft", "energy_above_hull_meV_per_atom": 9, "magnetic_order": "none"}, "notes_on_the_results": {"notes": ["The bands have a gap of 3.52 eV, against a gap of 3.52 eV without spin–orbit coupling.", "Within 0.3 eV of their bottom, the conduction bands have minima at Γ (one valley) and at Γ (one valley, 0.24 eV higher).", "The highest power factor is sought among the dopings of 10¹⁷ to 10²¹ per cm³ that give the coefficient the carriers' own sign, and leave the Fermi level within 0.5 eV of the gap. At 300, 600 and 900 K it is still rising at one of those limits. At 300 K its coefficient is under 100 μV/K in size, so the carriers' own conduction of heat would leave a poor thermoelectric."]}, "run_times": {"this_property": ["r²SCAN+SOC single point with band energies, 2 runs (16 atoms, 45 k-points): 27 s (bands at 54 k-points) and 60 s (bands at 175 k-points) on 16 vCPUs (AMD EPYC).", "BoltzTraP2, band interpolation and Boltzmann transport (16 atoms, 18 bands, 197 irreducible k-points): 6 s on 4 vCPUs (Intel Xeon).", "BoltzTraP2, band interpolation and search for valleys (16 atoms, 18 bands, 197 irreducible k-points): 2 s on 4 vCPUs (Intel Xeon).", "Together these used 24 vCPU-minutes."]}}